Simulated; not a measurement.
{"formula": "BiTiTeO6", "space_group": "P-31c", "property": "magnetic ground state among collinear orders", "method": {"name": "r²SCAN", "program": "dft", "known_error": "On insulators without a U in our tests, it told rightly whether a magnet has a net moment or is an antiferromagnet in 124 of 135, missed measured ordered moments by 0.4 μB on average, and gave an order to 9 of 22 that really have none. Its competing phases and elements may have used any of our builds. Put on one zero, their energies agreed within 0.13 meV per atom in nine of ten, but about one magnetic run in fifty ended in another state."}, "notes": ["The moments are spins alone, and a site's is that within a sphere whose radius is about 0.4 of its atom's shortest bond.", "The values with spin–orbit coupling rest on a further run, with no atom moved and the spins started along c. All the others leave it out."], "caution": "Some of these results are doubtful; see the notes after them.", "structure": {"cell": {"a": 5.302, "c": 9.88}, "sites": [["Bi", "2b", 0, 0, 0], ["Ti", "2c", "1/3", "2/3", 0.25], ["Te", "2d", "2/3", "1/3", 0.25], ["O", "12i", 0.0054, 0.3705, 0.1405]], "relaxed_in": "r²SCAN", "starting_structure": "a calculated one from the Alexandria database"}, "values": {"magnetic_order": "antiferromagnetic", "kind_of_order_is_decided_in_this_method": true, "net_moment_μB_per_formula_unit": 0.0, "site_moments_μB": {"Ti": [0.18, -0.18], "Te": [0.1, -0.1], "O": [0.07, -0.07]}, "with_spin_orbit": {"sizes_of_spin_moments_μB": {"Ti": 0.16}}, "without_it_on_the_same_k_points": {"sizes_of_spin_moments_μB": {"Ti": 0.18}}, "list_of_orders": [{"order": "the ground state's order (spins opposed in all of the Ti–Ti pairs at 5.81 Å)", "energy_meV_per_magnetic_atom": -10.9}, {"order": "spins opposed in half of the Ti–Ti pairs at 5.81 Å", "energy_meV_per_magnetic_atom": -5.9}, {"order": "parallel spins", "energy_meV_per_magnetic_atom": 0}, {"order": "no moments", "energy_meV_per_magnetic_atom": 42}]}, "ground_state": {"method": "r²SCAN", "program": "dft", "energy_above_hull_meV_per_atom": 128}, "notes_on_the_results": {"notes": ["By their coarse meshes of k-points, the list's energies can be several meV off.", "Spins are parallel out to 5.30 Å, and opposed in all of the Ti–Ti pairs at 5.81 Å and in all at 7.87 Å. The spins form alternating (001) layers, 4.9 Å apart.", "This is the lowest state found from nine collinear starts. The list's distances and energies, per Ti, are from rougher runs with fewer k-points, on the structure relaxed from parallel spins. With the full k-points, and relaxed only where that promised a gain, this state lies 9.4 meV per Ti below parallel spins. Relaxing this order promised next to no gain, so its structure is the one to which the parallel start relaxed.", "In r²SCAN, a gap as narrow as this crystal's is often half the real one, or less."]}}